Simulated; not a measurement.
{"formula": "C13H11N3OS", "space_group": "P-1", "property": "spin–orbit splittings at the band edges", "method": {"name": "r²SCAN with spin–orbit coupling", "program": "dft", "known_error": "In our tests on 11 semiconductors with no atom heavier than tellurium, r²SCAN's split-off energies were typically 5% under the measured ones (in Carrier and Wei, arXiv:cond-mat/0403409), while its gaps are usually too narrow, and its spin splittings have had only one test against measurement (Sakano et al., arXiv:1205.3005)."}, "notes": ["The bands, and so the gap, were made self-consistent with spin–orbit coupling, with no atom moved.", "The crystal has an inversion, which with time reversal keeps every level twofold, so no band's spins are split.", "Coordinates of k are in the reciprocal axes of the conventional cell.", "The remaining notes are on the crystal's structure and ground state.", "In a crystal of molecules, the gap in r²SCAN+rVV10 was typically 35 to 45% narrower than by G₀W₀ in our tests."], "structure": {"cell": {"a": 8.519, "b": 8.656, "c": 9.075, "alpha": 91.08, "beta": 89.35, "gamma": 117}, "sites": [["C", "2i", 0.0029, 0.3143, 0.268], ["C", "2i", 0.0384, 0.4292, 0.8345], ["C", "2i", 0.0839, 0.6036, 0.7939], ["C", "2i", 0.1087, 0.857, 0.1361], ["C", "2i", 0.1197, 0.8643, 0.7275], ["C", "2i", 0.2723, 0.8792, 0.7864], ["C", "2i", 0.2731, 0.7192, 0.2593], ["C", "2i", 0.2769, 0.2853, 0.5394], ["C", "2i", 0.3163, 0.7801, 0.4031], ["C", "2i", 0.3749, 0.6597, 0.1787], ["C", "2i", 0.433, 0.2811, 0.6104], ["C", "2i", 0.464, 0.7807, 0.4674], ["C", "2i", 0.4801, 0.3421, 0.7548], ["H", "2i", 0.0961, 0.968, 0.6868], ["H", "2i", 0.1121, 0.1505, 0.9798], ["H", "2i", 0.1384, 0.3731, 0.3022], ["H", "2i", 0.1636, 0.2398, 0.6141], ["H", "2i", 0.2361, 0.827, 0.4641], ["H", "2i", 0.2395, 0.2062, 0.4386], ["H", "2i", 0.3071, 0.4182, 0.511], ["H", "2i", 0.3389, 0.6124, 0.0667], ["H", "2i", 0.4001, 0.9859, 0.8074], ["H", "2i", 0.4021, 0.3915, 0.8163], ["H", "2i", 0.4996, 0.8294, 0.5794], ["O", "2i", 0.2529, 0.7218, 0.8276], ["N", "2i", 0.0558, 0.2119, 0.9188], ["N", "2i", 0.1199, 0.715, 0.1927], ["N", "2i", 0.1467, 0.3862, 0.9037], ["S", "2i", 0.2641, 0.0633, 0.1355]], "relaxed_in": "r²SCAN+rVV10", "starting_structure": "a measured one from the Crystallography Open Database"}, "values": {"r²SCAN_gap_without_the_coupling_eV": 2.99, "r²SCAN_gap_with_the_coupling_eV": 2.99, "valence_top_at": "Γ", "conduction_bottom_at": "zone-boundary point k = (0, 0.5, −0.5)", "valence_spin_splitting_meV": 0, "valence_spin_splitting_coefficient_α_eV_Å": 0, "conduction_spin_splitting_meV": 0, "conduction_spin_splitting_coefficient_α_eV_Å": 0}, "ground_state": {"method": "r²SCAN+rVV10", "program": "dft", "energy_above_hull_meV_per_atom": 256, "magnetic_order": "none"}, "notes_on_the_results": {"notes": ["Without the coupling, neither edge is a threefold level that lies clear of the other bands, so no split-off energy is given.", "The remaining notes are on the crystal's structure and ground state.", "Its volume ends 7% smaller than in the measured structure from which it began. The calculation leaves out thermal and zero-point expansion."]}, "run_times": {"this_property": ["r²SCAN single point, 2 runs (58 atoms): 11 s (3×3×3 k-mesh) and 24 s (80 k-points) on 16 vCPUs (Intel Xeon).", "r²SCAN single point with band energies, 3 runs (58 atoms, 3×3×3 k-mesh): from 28 s (bands at 15 k-points) to 39 s (bands at 106 k-points) on 16 vCPUs (Intel Xeon), summing to 1.7 min.", "r²SCAN+SOC single point with band energies (58 atoms, 3×3×3 k-mesh, with a search for the band edges over many further k-points): 51 s on 16 vCPUs (Intel Xeon).", "Together these used 50 vCPU-minutes."]}}